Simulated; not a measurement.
{"formula": "Rb3Pa2S5Cl2", "space_group": "I4/mmm", "property": "Bader charges", "method": {"name": "r²SCAN+rVV10, with Bader's analysis of the density", "program": "our DFT code", "known_error": "In our tests on over 100 crystals, our DFT code's and VASP's mean charges of an element differed by 0.01 e in the median, and by about 0.3 e at most, in perchlorates, where our DFT code's match a calculation with all the electrons."}, "notes": ["A Bader charge is not an oxidation state: in a salt it's usually smaller, and in an alloy it also counts how the atoms share the space.", "Our own script averages the atoms' charges, and gives any maximum of the density on a bond between two like atoms of a non-metal or metalloid to those atoms.", "Electrons between the atoms, as in an electride, count as an atom's unless the density has a maximum there.", "The values leave out spin–orbit coupling.", "The remaining notes are on the crystal's structure and ground state.", "Few compounds of Pa have been made, so a missing competing phase is likelier than usual.", "A partly filled 5f shell has several states in r²SCAN, and a calculation can end in one that is up to 0.1 eV per atom above the lowest, with another gap and another ranking of the magnetic orders.", "r²SCAN puts the filled 5f levels of protactinium too high and the empty ones too low, which can close a gap.", "r²SCAN+rVV10 can give a metal moments that are too large, or that the real one lacks, and can choose the wrong order."], "caution": "The crystal's structure or ground state is in some doubt; see the notes after the results.", "structure": {"cell": {"a": 5.281, "c": 27.049}, "sites": [["Rb", "2a", 0, 0, 0], ["Rb", "4e", 0, 0, 0.1809], ["Pa", "4e", 0, 0, 0.4032], ["S", "2b", 0, 0, 0.5], ["S", "8g", 0, 0.5, 0.0999], ["Cl", "4e", 0, 0, 0.3014]], "relaxed_in": "r²SCAN+rVV10", "starting_structure": "a calculated one from the Alexandria database"}, "values": {"mean_charges_e": {"Rb": 0.86, "Pa": 2.34, "S": -1.14, "Cl": -0.77}, "mean_basin_volumes_Å3": {"Rb": 29.1, "Pa": 19.2, "S": 32.8, "Cl": 37.8}}, "ground_state": {"method": "r²SCAN+rVV10", "program": "our DFT code", "energy_above_hull_meV_per_atom": 64, "magnetic_order": "antiferromagnetic"}, "notes_on_the_results": {"notes": ["The basins leave out 3% of the cell, where the density is under 0.001 electrons per bohr³.", "The remaining notes are on the crystal's structure and ground state.", "The ground state's moments on protactinium are the spins alone, without the orbital moments that spin–orbit coupling brings. The real moments on protactinium, and their order, may be quite different, or they may vanish."]}, "run_times": {"this_property": ["Our DFT code, r²SCAN+rVV10 single point with Bader charges (24 atoms, 144 k-points, spin-polarised): 2.5 min on 16 vCPUs (Intel Xeon)."]}}